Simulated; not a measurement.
{"formula": "Zr4Rh3Ge", "space_group": "Pm", "property": "Bader charges", "method": {"name": "r²SCAN, with Bader's analysis of the density", "program": "our DFT code", "known_error": "In our tests on over 100 crystals, our DFT code's and VASP's mean charges of an element differed by 0.01 e in the median, and by about 0.3 e at most, in perchlorates, where our DFT code's match a calculation with all the electrons."}, "notes": ["Sites are numbered by element in the order of the structure's list, and are given only where an element's atoms differ by 0.05 e or more.", "A Bader charge is not an oxidation state: in a salt it's usually smaller, and in an alloy it also counts how the atoms share the space.", "Our own script averages the atoms' charges, and gives any maximum of the density on a bond between two like atoms of a non-metal or metalloid to those atoms.", "Electrons between the atoms, as in an electride, count as an atom's unless the density has a maximum there."], "structure": {"cell": {"a": 5.47, "b": 4.166, "c": 6.508, "beta": 89.97}, "sites": [["Zr", "1a", 0, 0, 0], ["Zr", "1a", 0.2352, 0, 0.5228], ["Zr", "1b", 0.4972, 0.5, 0.1579], ["Zr", "1b", 0.7124, 0.5, 0.6618], ["Rh", "1a", 0.5317, 0, 0.8895], ["Rh", "1a", 0.7129, 0, 0.3738], ["Rh", "1b", 0.1969, 0.5, 0.7861], ["Ge", "1b", 0.0117, 0.5, 0.295]], "relaxed_in": "r²SCAN", "starting_structure": "a calculated one from the Open Quantum Materials Database"}, "values": {"mean_charges_e": {"Zr": 1.58, "Rh": -1.66, "Ge": -1.34}, "charges_of_unlike_sites_e": {"Rh1": -1.67, "Rh2": -1.61, "Rh3": -1.71}, "mean_basin_volumes_Å3": {"Zr": 14.4, "Rh": 22.9, "Ge": 22.1}}, "ground_state": {"method": "r²SCAN", "program": "our DFT code", "energy_above_hull_meV_per_atom": 68, "magnetic_order": "none"}, "run_times": {"this_property": ["Our DFT code, r²SCAN single point with Bader charges (8 atoms, 588 k-points): 23 s on 16 vCPUs (AMD EPYC)."]}}